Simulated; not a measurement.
{"formula": "Ge3O4", "space_group": "P4_2/mbc", "property": "band gap under pressure", "method": {"name": "r²SCAN, from cells of slightly less and more volume with the shape and atoms relaxed, at 0 K", "program": "dft", "known_error": "In our tests of r²SCAN on nine mostly stiff crystals without moments, the gap's dE/d ln V was on average 1.0 eV from the measured one and its dE/dP 7 meV per GPa, though a soft crystal's error per GPa can be many times that."}, "notes": ["The remaining notes are on the crystal's structure and ground state.", "The gap in r²SCAN is typically 20 to 30% too narrow, by our tests."], "caution": "The crystal's structure or ground state is in some doubt; see the notes after the results.", "values": {"gap_slope_with_pressure_meV_per_GPa": 27.0, "gap_slope_with_log_volume_eV": -2.32, "least_direct_gap_slope_with_log_volume_eV": -2.85, "hydrostatic_bulk_modulus_GPa": 86.0}, "structure": {"cell": {"a": 8.042, "c": 5.641}, "sites": [["Ge", "4d", 0, 0.5, 0.25], ["Ge", "8h", 0.148, 0.1674, 0], ["O", "8g", 0.3317, 0.8317, 0.25], ["O", "8h", 0.1023, 0.6203, 0]], "relaxed_in": "r²SCAN", "starting_structure": "a guess, made by putting other elements into another crystal's structure, and relaxing or resizing it with learned potentials"}, "ground_state": {"method": "r²SCAN", "program": "dft", "energy_above_hull_meV_per_atom": 100, "band_gap_eV": 2.52, "magnetic_order": "none"}, "notes_on_the_results": {"notes": ["With 2% less and more volume (steps of 0.02 in ln V), and the shape and atoms relaxed, the pressure changes by +1.81 and −1.63 GPa, which is a bulk modulus of 86.0 GPa. Each 1% of volume changes a by 0.40% and c by 0.20%.", "The r²SCAN gap changes by +48 meV when squeezed and by −45 meV when stretched, so dE/d ln V is −2.32 eV and dE/dP is 27.0 meV per GPa.", "The least direct gap changes by +59 meV when squeezed and by −55 meV when stretched, so its dE/d ln V is −2.85 eV and its dE/dP is 33.1 meV per GPa.", "The remaining notes are on the crystal's structure and ground state.", "The crystal's relaxation began in space group Pbam with 28 atoms in the primitive cell, and ended within 0.03 Å of the higher symmetry of space group P4_2/mbc.", "Learned potentials relaxed some other structures of this formula and put them higher, and DFT didn't calculate them, so one may still be lower."]}, "run_times": {"this_property": ["r²SCAN relaxation in a fixed cell, 5 runs (28 atoms, 175 k-points): from 14 s (1 step) to 27 s (5 steps) on 16 vCPUs (AMD EPYC), summing to 1.7 min.", "r²SCAN single point with band energies, 3 runs (28 atoms, 24 k-points, bands at 22 k-points): 7 to 10 s each on 16 vCPUs (AMD EPYC), summing to 26 s.", "Together these used 34 vCPU-minutes."]}}